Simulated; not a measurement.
{"formula": "Sr4GaTaO8", "space_group": "Cmmm", "property": "band gap under pressure", "method": {"name": "r²SCAN, from cells of slightly less and more volume with the shape and atoms relaxed, at 0 K", "program": "dft", "known_error": "In our tests of r²SCAN on nine mostly stiff crystals without moments, the gap's dE/d ln V was on average 1.0 eV from the measured one and its dE/dP 7 meV per GPa, though a soft crystal's error per GPa can be many times that."}, "notes": ["The slopes leave out spin–orbit coupling, which can change them.", "The remaining notes are on the crystal's structure and ground state.", "In a wide-gap oxide of Ti, V, Nb, Ta, Mo or W, the gap in r²SCAN is typically 0 to 15% below the measured edge of absorption, by our tests."], "caution": "Some of these results are doubtful; see the notes after them.", "structure": {"cell": {"a": 5.564, "b": 12.619, "c": 5.555}, "sites": [["Sr", "4i", 0, 0.3515, 0], ["Sr", "4j", 0, 0.1446, 0.5], ["Ga", "2a", 0, 0, 0], ["Ta", "2c", 0.5, 0, 0.5], ["O", "4i", 0, 0.1589, 0], ["O", "4j", 0, 0.34, 0.5], ["O", "8o", 0.2508, 0, 0.2518]], "relaxed_in": "r²SCAN", "starting_structure": "a guess, made by putting other elements into another crystal's structure, and relaxing or resizing it with learned potentials"}, "values": {"gap_slope_with_pressure_meV_per_GPa": 4.2, "gap_slope_with_log_volume_eV": -0.56, "least_direct_gap_slope_with_log_volume_eV": -1.69, "hydrostatic_bulk_modulus_GPa": 133}, "ground_state": {"method": "r²SCAN", "program": "dft", "energy_above_hull_meV_per_atom": 0, "band_gap_eV": 4.12, "band_gap_with_spin_orbit_eV": 4.1, "magnetic_order": "none"}, "notes_on_the_results": {"notes": ["With 2% less and more volume (steps of 0.02 in ln V), and the shape and atoms relaxed, the pressure changes by +2.79 and −2.52 GPa, which is a bulk modulus of 133 GPa. Each 1% of volume changes a by 0.37%, b by 0.27% and c by 0.37%.", "The r²SCAN gap changes by +13 meV when squeezed and by −9 meV when stretched, so dE/d ln V is −0.56 eV and dE/dP is 4.2 meV per GPa.", "The least direct gap changes by +36 meV when squeezed and by −32 meV when stretched, so its dE/d ln V is −1.69 eV and its dE/dP is 12.7 meV per GPa.", "A slope of under 1 eV in the volume is within the method's error, so even its sign is unsure."]}, "run_times": {"this_property": ["r²SCAN relaxation in a fixed cell, 6 runs (14 atoms, 200 k-points): from 9 s (2 steps) to 15 s (4 steps) on 16 vCPUs (AMD EPYC), summing to 72 s.", "r²SCAN single point with band energies, 3 runs (14 atoms, 48 k-points): from 15 s (bands at 47 k-points) to 18 s (bands at 48 k-points) on 4 vCPUs (AMD EPYC), summing to 50 s.", "Together these used 23 vCPU-minutes."]}}